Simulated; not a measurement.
{"film": "amorphous In–Ga–Zn oxide (In:Ga:Zn = 1:4:1)", "defect": "one added H", "method": "Plane-wave PAW DFT in VASP 6.6.1, with the potentials In_d, Ga_d_GW, Zn, O and H, at 450 eV, in a periodic amorphous cell of about 72 metal atoms, made self-consistent at the one k-point (¼, ¼, ¼). Each run begins with a rough one in PBEsol, which in a charged cell gives a BRMIX warning, as it starts from neutral atoms. Every run is a single point at a structure that r²SCAN relaxed in our DFT code, in a cell that a learned potential had quenched. A defect's structure is a minimum from a search about one site. It needn't be the lowest there, nor its charge the stable one. The cell has one defect for about 100 O, and a uniform background cancels any charge. Its O are matched to the perfect film's by the least movement, which also names any vacant site, and a distance from the defect is from the nearest of that site and its H. r²SCAN and LAK are meta-GGAs, and HSE06 is a screened hybrid. A shift is a core electron's binding energy, as XPS sees it, less its element's mean in the perfect cell. An initial-state shift has no hole, and is that of the depth of r²SCAN's 1s level, for the metals too. A shift with the hole comes from the cost in total energy of taking an electron from one atom's O 1s, In 3d, Ga 2p or Zn 2p shell and out of the cell, while the valence electrons relax, without spin, and the atoms and the other core electrons are held. That cost less the 1s level's depth is set against its mean over eight O, or two atoms of that metal, drawn at random from the perfect cell, and the difference is added to the initial-state shift. A defect's cell is aligned with the perfect one on the levels of the half of the atoms that lie furthest from the defect. The atoms described are any hydroxyl's O, the nearest metal to any H on metal and, where electrons are trapped, the nearby metal or pair of metals whose spheres gain most s electrons in r²SCAN. Beside an H, those must also match the metals that hold the electrons in our DFT code. If that leaves no O or no metal, the most changed one is added, which is that within 4 Å whose 1s level the defect moves most, up or down. In, Ga and Zn count as bonded to O within 2.65, 2.35 and 2.5 Å, and to H within 2.45, 2.2 and 2.25, and H to O within 1.3.", "film's_making": "The film is modelled by 8 cubic, periodic and stoichiometric cells of 174 atoms, with no surface and no hydrogen of their own. A learned potential cooled each from a melt, at 10 K/ps from 1,900 to 700 K, at no pressure. r²SCAN relaxed the cells to zero pressure, though a cube keeps a shear stress of about 1 GPa, and aged them: it put a vacancy (neutral, and +2) or a proton at each O, or a hydride beside each metal atom, relaxed, undid that and relaxed again, and kept any form that was over 0.04 eV lower with no O–O or metal–metal bond. A wider search can still find lower ones. A sputtered or ALD film isn't made so, and its structure may differ.", "known_errors": "An initial-state shift can have the wrong sign beside a defect: in our first 450 or so defects, r²SCAN's hole added 0.4 to 1.0 eV at a hydroxyl, and took 0.3 to 1.0 eV from a metal with trapped electrons, 0.2 ± 0.1 from a hydride's metal and 0.1 ± 0.2 from an O beside a vacancy. Beside a charged defect that was alone, with no free carriers, the shifts would be roughly 0.2 eV higher for each positive charge and lower for each negative one, which can be 100% of them, and that isn't added. The few drawn atoms leave the zero of the shifts with a hole unsure by about 0.04 eV, or 8% of a shift of 0.5 eV. In five defects' cells, a cutoff of 600 eV or four k-points moved r²SCAN's shifts by at most 0.01 eV, or 2% of their mean size. Between gases, such shifts were within about 5% of those of PySCF with all electrons, though each metal had only two or three gases. No larger cell was tried, and no second code has repeated a film.", "lab_check": "Against hydroxyls' measured O 1s shifts in eight crystalline hydroxides and oxyhydroxides, r²SCAN's were 14% (0.16 eV) off on average, mostly too small, which passes our bar of 25%. LAK's and HSE06's were 12% off. In amorphous InGaZnO₄, ZnGa₂O₄ and ZnAl₂O₄, seven separations of O 1s from a metal's line, less the same in that metal's own oxide, were 92% (0.23 eV) off in r²SCAN, which misses that bar, though the sources themselves scatter by 0.1 to 0.3 eV. The shifts of metal–metal bonds in GaSe and InSe had the right sign and were 33% too small, but are too few for a test. No shift at a vacancy or a hydride was checked.", "series": "XPS shifts: added H atoms in amorphous In–Ga–Zn oxide (In:Ga:Zn = 1:4:1)", "cell": {"name": "cell 8, site 91", "atoms_with_no_defect": "In12 Ga48 Zn12 O102", "side_Å": 12.8, "film's_density_g/cm³": 5.53}, "charge": "−1", "hydrogen_is": "a hydroxyl", "atoms_within_4_Å_of_the_defect_or_described_below,_by_their_numbers_in_this_cell,_xyz_in_Å": "H 174: 0.00 0.00 0.00; O 166: -0.16 -0.95 0.12; O 141: 1.15 1.53 -0.61; Ga 15: 1.63 0.31 -1.90; O 74: -0.01 -0.37 -2.63; In 6: -0.86 -1.98 -1.58; In 2: -0.75 -1.61 2.11; O 146: -1.22 2.53 0.92; O 129: 2.53 -1.15 -1.24; In 0: -0.22 3.03 -1.03; Ga 40: -0.45 1.97 2.53; O 108: 1.68 -1.24 2.50; Zn 68: 2.30 2.24 0.81; O 153: 1.35 1.76 2.47; O 84: -1.02 0.38 3.16; O 91: -1.81 2.08 -1.96; In 3: 3.25 -1.28 0.80; O 135: -3.66 0.50 0.62; Zn 63: -1.68 0.68 -3.32; Ga 14: -3.33 -1.09 1.60; O 143: 3.58 0.75 1.21; O 75: 0.02 -3.53 1.57; Ga 57: -3.00 2.18 1.07; O 107: 0.42 -3.57 -1.47; Ga 16: 1.94 0.32 3.47", "about_this_form": ["Its H is bonded as at charge +1, and metals nearby trap the two further electrons. Except in Ga-rich films with no In, such forms nearly always lie over their site's form at +1 in HSE06, even with the Fermi level at the conduction edge."], "atoms": [{"line": "O 1s of atom 166", "is": "a hydroxyl's O", "neighbours_(and_how_many_O_each_metal_has)": "In at 2.11 Å (5 O), In at 2.17 Å (5 O); H at 0.974 Å", "from_the_defect_Å": 0.97, "in_the_perfect_film": "Ga at 1.86 Å (4 O), In at 2.09 Å (5 O), In at 2.10 Å (4 O)", "moved_from_there_Å": 1.67, "initial-state_shift_in_r²SCAN_eV": 0.21, "of_which_the_change_from_the_perfect_film_eV": 0.01, "shift_with_the_hole_eV": {"r²SCAN": 0.62, "LAK": 0.75, "HSE06": 0.61}}, {"line": "Ga 2p of atom 14", "is": "a metal with a share of the trapped electrons", "neighbours": "O at 1.90, 1.91 and 1.93 Å; nearest metal In at 2.68 Å", "from_the_defect_Å": 3.85, "in_the_perfect_film": "O at 1.82, 1.86, 1.86 and 1.88 Å; nearest metal Ga at 3.11 Å", "moved_from_there_Å": 0.33, "s_electrons_gained_in_r²SCAN": 0.14, "initial-state_shift_in_r²SCAN_eV": -0.6, "of_which_the_change_from_the_perfect_film_eV": -0.55, "shift_with_the_hole_eV": {"r²SCAN": -1.12, "LAK": -1.18, "HSE06": -1.18}}, {"line": "In 3d of atom 2", "is": "a metal with a share of the trapped electrons", "neighbours": "O at 2.14, 2.17, 2.20, 2.27 and 2.49 Å; nearest metal Ga at 2.68 Å", "from_the_defect_Å": 2.75, "in_the_perfect_film": "O at 2.09, 2.09, 2.10, 2.12 and 2.16 Å; nearest metal Ga at 3.08 Å", "moved_from_there_Å": 0.47, "s_electrons_gained_in_r²SCAN": 0.06, "initial-state_shift_in_r²SCAN_eV": -0.26, "of_which_the_change_from_the_perfect_film_eV": -0.13, "shift_with_the_hole_eV": {"r²SCAN": -0.67, "LAK": -0.69, "HSE06": -0.75}}], "other_atoms_within_4_Å": {"columns": "the atom (and its neighbours), its distance from the defect in Å, its initial-state shift in r²SCAN, and the change in that from the perfect film, in eV", "rows": ["O 141 (InGaZn) 2.01 -0.03 0.13", "Ga 15 (4 O) 2.52 -0.05 -0.02", "O 74 (InGa2Zn) 2.65 0.38 -0.19", "In 6 (5 O, was 4 O) 2.67 0.46 -0.21", "O 146 (InGa2) 2.96 0.23 0.04", "O 129 (InGa2) 3.04 0.10 -0.15", "In 0 (6 O) 3.21 0.12 0.11", "Ga 40 (4 O) 3.24 -0.14 -0.02", "O 108 (In2GaZn) 3.26 0.18 -0.11", "Zn 68 (5 O) 3.32 -0.28 -0.24", "O 153 (Ga2Zn) 3.32 -0.39 0.14", "O 84 (InGa2) 3.34 -0.56 -0.14", "O 91 (InGaZn) 3.38 -0.29 0.04", "In 3 (6 O) 3.59 -0.13 -0.03", "O 135 (Ga3) 3.74 -0.49 -0.19", "Zn 63 (5 O) 3.78 -0.07 0.04", "O 143 (InGaZn, was InGa2Zn) 3.85 -0.44 -0.41", "O 75 (InGaZn) 3.86 -0.24 -0.07", "Ga 57 (4 O) 3.86 -0.37 -0.11", "O 107 (InGa2) 3.88 -0.10 -0.20", "Ga 16 (4 O, was 6 O) 3.99 0.25 0.26"]}, "initial-state_shifts_in_r²SCAN_of_the_cell's_101_O_other_than_a_hydroxyl's": {"mean_change_from_the_perfect_film_of_the_12_within_4_Å_eV": -0.09, "greatest_eV": {"here": 0.89, "at_the_same_sites_in_the_perfect_film": 0.79}, "number_over_+0.8_eV": {"here": 1, "at_the_same_sites_in_the_perfect_film": 0}}, "rough_addition_to_the_shifts_beside_the_defect_if_it_were_alone,_with_no_background_or_free_carriers,_as_a_point_charge_in_the_film's_calculated_static_permittivity_eV": -0.23, "mean_seconds_for_one_hole_on_16_vCPUs,_with_the_last_two_starting_from_r²SCAN's_orbitals": {"the start in PBEsol": 435, "r²SCAN": 520, "LAK": 439, "HSE06": 2929}, "run_times": ["r²SCAN ground state, with core levels and field gradients, in VASP, 2 runs (174 to 175 atoms): 696 to 799 s each on 16 vCPUs (AMD EPYC, Intel Xeon).", "single points with a core hole in r²SCAN, then LAK, then HSE06, in VASP, 3 runs (175 atoms): 3,111 to 5,077 s each on 16 vCPUs (AMD EPYC).", "LAK ground state, with core levels and field gradients, in VASP (175 atoms): 883 s on 16 vCPUs (AMD EPYC).", "HSE06 ground state, with core levels and field gradients, in VASP (175 atoms): 2,800 s on 16 vCPUs (Intel Xeon)."]}